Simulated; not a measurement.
{"series": "The ions of Ru(allyl)(CO)2X, in the gas", "what_changes": "the ligand X", "about": "These values are gathered from the members' own records, and the series may have further members that aren't given here. A pair of members is compared in the methods that have both. The methods disagree on it if two put it in opposite orders, each by more than any stated margin, and it's otherwise too close to tell if one is within that margin. Signs are counted likewise. A percentage is null where the mean size is within the margin. Agreement between methods doesn't show that they're right.", "quantities": [{"quantity": "the vertical ionisation energy, in eV", "methods_and_checks": ["Single points in PySCF, in a triple-zeta basis with diffuse functions (quadruple zeta for CCSD(T)), on ωB97X-D3(BJ) structures, with a shared spin–orbit shift and, unless the value is vertical, zero-point energy. A member may never have been made. The check that follows covers only the members that are marked as within it. On 24 measured vertical ionisation energies of transition metals' compounds (d⁰ and d¹⁰ halides and oxides, metallocenes and two carbonyls), ωB97M-V is off by a mean of 0.22 eV (2.3%), which passes the limit of 5% that was set beforehand, as do its trends."], "members": [{"member": "Ru(allyl)Cl(CO)2 (X = Cl)", "ωB97M-V": 8.85, "PBE0-D3(BJ)": 8.77, "r²SCAN-D4": 8.71, "B2GP-PLYP-D3(BJ)": 9.0}, {"member": "Ru(allyl)Br(CO)2 (X = Br)", "ωB97M-V": 8.4, "PBE0-D3(BJ)": 8.3, "r²SCAN-D4": 8.25, "B2GP-PLYP-D3(BJ)": 8.32}, {"member": "Ru(allyl)I(CO)2 (X = I)", "ωB97M-V": 7.97, "PBE0-D3(BJ)": 7.91, "r²SCAN-D4": 7.87, "B2GP-PLYP-D3(BJ)": 7.91}], "agreement": {"margin": 0.05, "all methods": {"on_each_member's_sign": {"agree": 3, "disagree": 0}, "on_each_pair's_order": {"agree": 3, "disagree": 0}}, "PBE0-D3(BJ) against ωB97M-V": {"on_each_member's_sign": {"agree": 3, "disagree": 0}, "on_each_pair's_order": {"agree": 3, "disagree": 0}, "mean_difference": -0.08, "mean_absolute_difference_as_percent_of_the_mean_size": 1.0, "mean_absolute_difference_in_changes_between_members_as_percent_of_their_mean_size": 4.5}, "r²SCAN-D4 against ωB97M-V": {"on_each_member's_sign": {"agree": 3, "disagree": 0}, "on_each_pair's_order": {"agree": 3, "disagree": 0}, "mean_difference": -0.13, "mean_absolute_difference_as_percent_of_the_mean_size": 1.5, "mean_absolute_difference_in_changes_between_members_as_percent_of_their_mean_size": 5.7}, "B2GP-PLYP-D3(BJ) against ωB97M-V": {"on_each_member's_sign": {"agree": 3, "disagree": 0}, "on_each_pair's_order": {"agree": 3, "disagree": 0}, "mean_difference": 0.00333, "mean_absolute_difference_as_percent_of_the_mean_size": 1.1, "mean_absolute_difference_in_changes_between_members_as_percent_of_their_mean_size": 26.1}}}, {"quantity": "the adiabatic ionisation energy, in eV", "methods_and_checks": ["Single points in PySCF, in a triple-zeta basis with diffuse functions (quadruple zeta for CCSD(T)), on ωB97X-D3(BJ) structures, with a shared spin–orbit shift and, unless the value is vertical, zero-point energy. A member may never have been made. Each ion has the lowest form that any start reached. Other isomers weren't searched for, and may lie lower. The check that follows covers only the members that are marked as within it. On 23 measured adiabatic ionisation energies of transition metals' compounds (small oxides, carbonyls, Cp compounds and three monofluorides), ωB97M-V is off by a mean of 0.22 eV (2.9%), which passes the limit of 5% that was set beforehand, as do its trends."], "members": [{"member": "Ru(allyl)Cl(CO)2 (X = Cl)", "ωB97M-V": 8.17, "PBE0-D3(BJ)": 8.15, "r²SCAN-D4": 8.16, "B2GP-PLYP-D3(BJ)": 8.38}, {"member": "Ru(allyl)Br(CO)2 (X = Br)", "ωB97M-V": 8.07, "PBE0-D3(BJ)": 8.05, "r²SCAN-D4": 8.06, "B2GP-PLYP-D3(BJ)": 8.17}, {"member": "Ru(allyl)I(CO)2 (X = I)", "ωB97M-V": 7.85, "PBE0-D3(BJ)": 7.82, "r²SCAN-D4": 7.81, "B2GP-PLYP-D3(BJ)": 7.82}], "agreement": {"margin": 0.05, "all methods": {"on_each_member's_sign": {"agree": 3, "disagree": 0}, "on_each_pair's_order": {"agree": 3, "disagree": 0}}, "PBE0-D3(BJ) against ωB97M-V": {"on_each_member's_sign": {"agree": 3, "disagree": 0}, "on_each_pair's_order": {"agree": 3, "disagree": 0}, "mean_difference": -0.0233, "mean_absolute_difference_as_percent_of_the_mean_size": 0.3, "mean_absolute_difference_in_changes_between_members_as_percent_of_their_mean_size": 3.1}, "r²SCAN-D4 against ωB97M-V": {"on_each_member's_sign": {"agree": 3, "disagree": 0}, "on_each_pair's_order": {"agree": 3, "disagree": 0}, "mean_difference": -0.02, "mean_absolute_difference_as_percent_of_the_mean_size": 0.2, "mean_absolute_difference_in_changes_between_members_as_percent_of_their_mean_size": 9.4}, "B2GP-PLYP-D3(BJ) against ωB97M-V": {"on_each_member's_sign": {"agree": 3, "disagree": 0}, "on_each_pair's_order": {"agree": 3, "disagree": 0}, "mean_difference": 0.0933, "mean_absolute_difference_as_percent_of_the_mean_size": 1.4, "mean_absolute_difference_in_changes_between_members_as_percent_of_their_mean_size": 75.0}}}, {"quantity": "the adiabatic electron affinity, in eV", "methods_and_checks": ["Single points in PySCF, in a triple-zeta basis with diffuse functions (quadruple zeta for CCSD(T)), on ωB97X-D3(BJ) structures, with a shared spin–orbit shift and, unless the value is vertical, zero-point energy. A member may never have been made. Each ion has the lowest form that any start reached. Other isomers weren't searched for, and may lie lower. The check that follows covers only the members that are marked as within it. On 36 measured adiabatic electron affinities of transition metals' compounds (mostly oxides and carbonyls, with only two halides), ωB97M-V is off by a mean of 0.20 eV (9.8%), which passes the limit of 12% that was set beforehand, as do its trends."], "members": [{"member": "Ru(allyl)Cl(CO)2 (X = Cl)", "ωB97M-V": 1.96, "PBE0-D3(BJ)": 2.01, "r²SCAN-D4": 2.08, "B2GP-PLYP-D3(BJ)": 2.03}, {"member": "Ru(allyl)Br(CO)2 (X = Br)", "ωB97M-V": 2.0, "PBE0-D3(BJ)": 2.02, "r²SCAN-D4": 2.08, "B2GP-PLYP-D3(BJ)": 2.09}, {"member": "Ru(allyl)I(CO)2 (X = I)", "ωB97M-V": 2.07, "PBE0-D3(BJ)": 2.06, "r²SCAN-D4": 2.11, "B2GP-PLYP-D3(BJ)": 2.05}], "agreement": {"margin": 0.05, "all methods": {"on_each_member's_sign": {"agree": 3, "disagree": 0}, "on_each_pair's_order": {"agree": 0, "disagree": 0, "too_close_to_tell": 3}}, "PBE0-D3(BJ) against ωB97M-V": {"on_each_member's_sign": {"agree": 3, "disagree": 0}, "on_each_pair's_order": {"agree": 0, "disagree": 0, "too_close_to_tell": 3}, "mean_difference": 0.02, "mean_absolute_difference_as_percent_of_the_mean_size": 1.3, "mean_absolute_difference_in_changes_between_members_as_percent_of_their_mean_size": 54.5}, "r²SCAN-D4 against ωB97M-V": {"on_each_member's_sign": {"agree": 3, "disagree": 0}, "on_each_pair's_order": {"agree": 0, "disagree": 0, "too_close_to_tell": 3}, "mean_difference": 0.08, "mean_absolute_difference_as_percent_of_the_mean_size": 4.0, "mean_absolute_difference_in_changes_between_members_as_percent_of_their_mean_size": 72.7}, "B2GP-PLYP-D3(BJ) against ωB97M-V": {"on_each_member's_sign": {"agree": 3, "disagree": 0}, "on_each_pair's_order": {"agree": 0, "disagree": 0, "too_close_to_tell": 3}, "mean_difference": 0.0467, "mean_absolute_difference_as_percent_of_the_mean_size": 3.0, "mean_absolute_difference_in_changes_between_members_as_percent_of_their_mean_size": 100.0}}}, {"quantity": "the peak of the total cross section for ionisation by electrons, in Å²", "methods_and_checks": ["The binary-encounter-Bethe (BEB) model, on PySCF's Hartree–Fock orbitals with its threshold moved to DFT's ionisation energy, or on G₀W₀'s levels from ωB97X-D3(BJ). Both have core potentials beyond Ne. On 1 measured peak cross section of a transition metal's compound, BEB on Hartree–Fock's levels is off by 0.30 Å² (2.0%), but that is too few to judge."], "members": [{"member": "Ru(allyl)Cl(CO)2 (X = Cl)", "BEB on Hartree–Fock's levels": 19.9, "BEB on G₀W₀'s levels": 23.5}, {"member": "Ru(allyl)Br(CO)2 (X = Br)", "BEB on Hartree–Fock's levels": 20.7, "BEB on G₀W₀'s levels": 24.2}, {"member": "Ru(allyl)I(CO)2 (X = I)", "BEB on Hartree–Fock's levels": 21.9, "BEB on G₀W₀'s levels": 25.4}], "agreement": {"BEB on G₀W₀'s levels against BEB on Hartree–Fock's levels": {"on_each_member's_sign": {"agree": 3, "disagree": 0}, "on_each_pair's_order": {"agree": 3, "disagree": 0}, "mean_difference": 3.53, "mean_absolute_difference_as_percent_of_the_mean_size": 17.0, "mean_absolute_difference_in_changes_between_members_as_percent_of_their_mean_size": 5.0}}}, {"quantity": "the mean static electronic polarisability, in Å³", "methods_and_checks": ["ωB97M-V without its VV10 term, in PySCF, with all electrons in x2c-TZVPPall and diffuse functions. The polarisability is the electronic part alone, from the dipole in small static fields. The check that follows covers only the members that are marked as within it. On 16 measured polarisabilities (of hydrides, halides, three metallocenes and OsO4), ωB97M-V is off by a mean of 0.31 Å³ (3.6%), which passes the limit of 6% that was set beforehand, as do its trends."], "members": [{"member": "Ru(allyl)Cl(CO)2 (X = Cl)", "ωB97M-V": 17.4}, {"member": "Ru(allyl)Br(CO)2 (X = Br)", "ωB97M-V": 18.5}, {"member": "Ru(allyl)I(CO)2 (X = I)", "ωB97M-V": 20.7}]}]}